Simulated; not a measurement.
{"formula": "Na2LiSrBr5", "space_group": "Cmc2_1", "property": "refractive index and optical absorption", "method": {"name": "r²SCAN+rVV10 by independent particles, moved to HSE06's gap, without excitons, local fields, phonons or spin–orbit coupling", "program": "dft", "known_error": "In our tests on 54 crystals with direct gaps over 1.2 eV, it missed the refractive index measured below the gap by 3% on average, while Abbe numbers were about a quarter too high, and absorption near the edge was often only half the measured."}, "notes": ["The onsets rest on HSE06's gap, which is too narrow in such halides, and leave out excitons, which lower a real edge and so take back part of that error. In our tests on five, that gap lay from 1.5 eV under the measured edge of absorption to 0.3 above it.", "The remaining notes are on the crystal's structure and ground state.", "The gap of a halide in r²SCAN+rVV10 is typically 25 to 35% too narrow, by our tests."], "caution": "Some of these results are doubtful; see the notes after them.", "structure": {"cell": {"a": 4.239, "b": 19.241, "c": 12.911}, "sites": [["Na", "4a", 0, 0.0721, 0], ["Na", "4a", 0, 0.1064, 0.323], ["Li", "4a", 0, 0.4362, 0.227], ["Sr", "4a", 0, 0.2105, 0.6155], ["Br", "4a", 0, 0.0509, 0.6288], ["Br", "4a", 0, 0.3085, 0.2784], ["Br", "4a", 0, 0.3049, 0.952], ["Br", "4a", 0, 0.367, 0.6405], ["Br", "4a", 0, 0.5019, 0.3865]], "relaxed_in": "r²SCAN+rVV10", "starting_structure": "a calculated one from the Alexandria database"}, "values": {"refractive_index_at_long_wavelengths": 1.71, "electronic_permittivity": 2.93, "refractive_index_at_589_nm": 1.74, "refractive_index_at_589_nm_by_polarisation": {"along a": 1.75, "along b": 1.74, "along c": 1.74}, "birefringence_at_long_wavelengths": 0.006, "birefringence_at_589_nm": 0.006, "abbe_number": 35, "onset_of_direct_absorption_at_1_per_μm_eV": 5.18, "onset_above_band_gap_eV": 0.11, "onset_of_direct_absorption_at_10_per_μm_eV": 6.23, "direct_absorption_at_589_nm_per_μm": 0, "efficiency_of_an_ideal_solar_cell_0.5_μm_thick_by_direct_absorption_percent": 0.0}, "ground_state": {"method": "r²SCAN+rVV10", "program": "dft", "energy_above_hull_meV_per_atom": 77, "magnetic_order": "none"}, "notes_on_the_results": {"notes": ["Every transition is moved up by 0.57 eV, which makes the least direct gap 5.07 eV, as in HSE06. That is also its band gap.", "The transition across r²SCAN+rVV10's least direct gap, at Γ, is allowed: its Kane energy 2|p|²/m is 1.39 eV, as a mean over polarisations (0.00 along a, 0.00 along b and 4.2 along c). Another strong transition lies only 0.09 eV higher, and isn't counted.", "Some polarisation reaches 1 per μm at 5.11 eV, and at 5.42 eV all of them do, a spread of 0.31 eV. By axis, it is first reached at 5.42 eV along a, 5.18 eV along b and 5.11 eV along c.", "Up to 12 eV, the mean ε₂, smoothed by 0.1 eV, has a peak of 5.2 at 8.4 eV.", "Spin–orbit coupling, which is left out, narrows the least direct gap by 0.12 eV, and may move the onsets by as much.", "The remaining notes are on the crystal's structure and ground state.", "The crystal's relaxation moved far from the starting structure."]}, "run_times": {"this_property": ["HSE06 single point with band energies (18 atoms, 10 k-points, bands at 4 k-points): 37 s on 16 vCPUs (Intel Xeon).", "r²SCAN+rVV10 single point with independent-particle optics (18 atoms, 40 k-points, 20-point k-mesh for the optics, 169 bands, k·p interpolation between the k-points): 3.3 min on 4 vCPUs (Intel Xeon).", "r²SCAN+rVV10 single point with independent-particle optics (18 atoms, 40 k-points, 1 k-point for the optics, 61 empty bands): 1.8 min on 4 vCPUs (Intel Xeon).", "Together these used 30 vCPU-minutes."]}}